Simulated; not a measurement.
{"step": "Si2H6* → SiH3SiH2* + H*", "covered_by": "CH3*, 14 in the cell, or 10.3 a nm²", "face": "C54-TiSi₂(111)", "about": "Part of a network of reactions for the thermal atomic layer deposition of TiSi2 on itself. The slab was cut from the crystal at rev-vdW-DF2's lattice (a = 4.805, b = 8.267, c = 8.541 Å), and is 6.9 Å thick, with its lowest 42% of atoms held and Si outermost. In rev-vdW-DF2 it had the lowest surface energy of 26 endings of 9 low-index faces that aren't polar, each in its smallest cell, at chemical potentials midway between those of the film's equilibria with its two neighbouring solids. In rev-vdW-DF2's tests of this slab with Cl, CO and an adatom, a finer k-mesh than the energies' moved an energy of adsorption by up to 0.01 eV (1.1%), a wider cell (where the site was the same) by 0.006 eV (0.5%), and more held layers by 0.04 eV (3.5%), where the percentages are of those energies' mean size. The film is taken to be this form of the crystal, though it may grow in another, or be amorphous.", "method": "Plane-wave PAW DFT in our DFT code. rev-vdW-DF2 made the structures and vibrations, from starts that learned potentials proposed, and r²SCAN+rVV10, optB88-vdW and RPBE are single points on those structures. optB88-vdW is close kin to rev-vdW-DF2, so their agreement shows little. RPBE has no dispersion, so it binds large fragments too weakly, to the slab and to each other. A star marks what is adsorbed. Energies are electronic, with no zero-point energy unless they say so. PET-MAD ran with D3 dispersion. The slab is Ti24Si48, with its lowest 30 atoms held, in a cell of 1.36 nm² by 27.5 Å, with a dipole correction. Its k-mesh is 2×2 shifted for structures and 3×3 for energies, which are extrapolated from a Gaussian smearing of 0.2 eV. Each energy had a search for lower electronic states. rev-vdW-DF2's also tested for a magnet, and the other methods have spin only where it found one. In a bond or a structure the slab's atoms are marked (s) and the layer's (l), and z is from the slab's highest atom under the layer alone. Atoms count as bonded within 1.22 times the sum of their covalent radii plus 0.1 Å, and hollows of different stacking aren't told apart. Wavenumbers are with the slab held still, so by the reduced mass the stretch of a bond to one of its atoms is too low, by up to about half where that atom is much the lighter. The layer is held still too, so the stretch of a heavy atom's bond to one of its light atoms can be several times too low. The layer's copies are spectators, and whatever the equation names is added to them. Every structure has that same count, which stay whole on the slab but are arranged anew, and its energy is taken against the layer alone, as its own search arranged it, which needn't be the lowest way. What is added can squeeze the spectators into the rest of a small cell, which can cost more than on a wide face at this coverage. Only a metal atom that is added, bare or in a complex, may bond to spectators, and not if one of its ligands is their like. Any other bond to one counts as another species, and so as another step. Whether such a layer would form, or last at a process's temperature, isn't tested here. Each reactant and product is at its lowest found, in a cell of its own with the whole layer. But Si2H6* was sought by landing the free molecule, so a lower form may lie behind a barrier. A path may pass through such a form, and the values still count from the given one.", "the_layer_alone_in_rev-vdW-DF2": {"copies_by_their_bonds": {"C to 1 Si": 9, "C to 1 Si and 1 Ti; H to 1 Ti": 3, "C to 1 Si and 1 Ti": 1, "C to 1 Si and 2 Ti; H to 1 Ti (×2)": 1}, "it_rebuilds_the_face": "It moves atoms of the slab by up to about 1.6 Å."}, "search": "The learned potential PET-MAD began 18 scans and 40 guesses with the bonds half made, tried tops in 112 further arrangements of the spectators, and refined the lowest. DFT tried 2 of its lowest paths, and a lower one may exist. Moves between sites, of the spectators too, are taken to be faster than the step.", "known_errors": ["Against 15 barriers of small molecules on Ru, Rh, Ir and NiAl, derived from measurements (three are those of functionals that match molecular beams, one of them RPBE), the mean absolute error was 0.41 eV (46% of the mean size) in rev-vdW-DF2, 0.50 (55%) in r²SCAN+rVV10, 0.35 (39%) in optB88-vdW and 0.16 (18%) in RPBE. On average rev-vdW-DF2 put the 7 from the gas 0.56 eV (77%) too low, the 5 splittings on the surface 0.29 eV (31%) too low and the 3 recombinations 0.28 eV (22%) too high. In rev-vdW-DF2, 29 differences between them of over 0.2 eV (0.87 on average) were 58% off, and 86% had the right sign. So rev-vdW-DF2 missed our pass mark (0.2 eV and 25%, with differences under 50% off and 85% right in sign). RPBE met it. Trends between faces are barely tested. No measured case had a halogen, a precursor or a large ligand, or was on Mo or a silicide.", "That check is of clean faces. Among spectators only two values were checked, water's binding among O on Ru and CO's barrier to burning among O on Rh (with 0.44 of a layer, against the measured 0.5), and the mean absolute error was 0.18 eV (20% of the mean size) in rev-vdW-DF2, 0.33 (37%) in r²SCAN+rVV10, 0.18 (21%) in optB88-vdW and 0.27 (30%) in RPBE. These are too few for a pass.", "A lower arrangement may exist. A fragment that is no step's reactant has seldom had such a start.", "Of 161 random states and tops on covered faces, a search twice as long from another seed found one lower by over 0.1 eV for 29 (18%), by 1.12 eV at most, and only a higher one for 25. It found one for 1 of the 2 that had none.", "In 14 random cases with no spin in the narrower cells, VASP's r²SCAN+rVV10 gave the saddles' heights over their two ends within 0.008 eV of this program's on average (1.0% of their mean size), and 0.04 eV at worst."], "outcome": "The top is a saddle that was converged on DFT's forces, with a negative curvature along its mode. DFT relaxations from its two sides gave the structures before and after it. Those could stop at 0.05 eV/Å, so either may be a shelf and no true minimum.", "top_above_the_reactants_eV": {"covered": {"r²SCAN+rVV10": 2.52, "optB88-vdW": 2.28, "RPBE": 2.54}, "clean": {"rev-vdW-DF2": 0.05, "r²SCAN+rVV10": 0.05, "optB88-vdW": 0.04, "RPBE": 0.0}}, "top_above_the_free_molecule_eV": {"covered": {"r²SCAN+rVV10": 2.21, "optB88-vdW": 1.86, "RPBE": 2.72, "signs": "agree"}, "clean": {"rev-vdW-DF2": -0.53, "r²SCAN+rVV10": -0.56, "optB88-vdW": -0.48, "RPBE": 0.22}}, "top_above_the_products_eV": {"covered": {"r²SCAN+rVV10": 1.93, "optB88-vdW": 1.7, "RPBE": 1.17}, "clean": {"rev-vdW-DF2": 0.38, "r²SCAN+rVV10": 0.41, "optB88-vdW": 0.38, "RPBE": 0.34}}, "reaction_energy_eV": {"covered": {"optB88-vdW": 0.58, "RPBE": 1.37, "signs": "agree"}, "clean": {"rev-vdW-DF2": -0.33, "r²SCAN+rVV10": -0.36, "optB88-vdW": -0.34, "RPBE": -0.34}}, "rates": {"about": "By transition-state theory, at kT/h over the highest in free energy of the top and the two sides, with no tunnelling, diffusion or count of equivalent paths. Where two fragments meet, a constant is per site, and is to be multiplied by both coverages. The adsorbate's atoms vibrate harmonically on a rigid slab, with imaginary modes and those under 50 cm⁻¹ raised to that, which understates the entropy of what is loosely bound. They leave out the layer's own vibrations and the entropy of its arrangements.", "°C": [200, 300, 400], "forward": {"rev-vdW-DF2_zero_point_change_to_the_top_eV": -0.08, "rev-vdW-DF2_prefactor_over_the_top_at_300_°C_per_s": "5.6e+11", "log10_rate_constant_per_s": {"rev-vdW-DF2": [-12.5, -8.2, -5.3], "r²SCAN+rVV10": [-14.2, -9.7, -6.5], "optB88-vdW": [-11.7, -7.6, -4.7], "RPBE": [-14.5, -9.9, -6.7], "range": [2.8, 2.3, 2.0], "range_without_RPBE": [2.5, 2.1, 1.8]}}, "backward": {"rev-vdW-DF2_zero_point_change_to_the_top_eV": -0.12, "rev-vdW-DF2_prefactor_over_the_top_at_300_°C_per_s": "1.2e+14", "log10_rate_constant_per_s": {"rev-vdW-DF2": [-3.5, -0.3, 1.9], "r²SCAN+rVV10": [-5.3, -1.8, 0.6], "optB88-vdW": [-2.9, 0.2, 2.4], "RPBE": [2.8, 4.8, 6.3], "range": [8.1, 6.6, 5.7], "range_without_RPBE": [2.4, 2.0, 1.8]}}, "from_the_gas": {"about": "Of an ideal gas that is trapped at every collision, and then either leaves or takes this step, on 15 sites a nm². It assumes a free way to where the path begins, which may be a ready hole in the layer, so the real chance may be orders of magnitude lower.", "collisions_per_site_and_s_at_10_Pa": [10000.0, 9300.0, 8600.0], "log10_chance_per_collision_if_the_way_in_is_free": {"rev-vdW-DF2": [-24.6, -20.8, -18.0], "r²SCAN+rVV10": [-26.4, -22.3, -19.3], "optB88-vdW": [-22.7, -19.2, -16.6], "RPBE": [-31.9, -26.7, -23.1], "range": [9.2, 7.5, 6.5], "range_without_RPBE": [3.7, 3.1, 2.7]}}}, "in_rev-vdW-DF2": {"apart": {"Si2H6*": "it lies clear of the slab", "H*": "H to 1 Si and 1 Ti", "SiH3SiH2*": "Si to 1 Si and 1 Ti; H to 1 Ti"}, "along_the_path": {"before": {"parting_Si1–H3_Å": 1.49, "bonded": "it lies clear of the slab"}, "top": {"eV_against_the_top_on_the_structures_mesh": 0.0, "parting_Si1–H3_Å": 2.34, "bonded": "H to 1 Si"}, "after": {"eV_against_the_top_on_the_structures_mesh": -0.04, "parting_Si1–H3_Å": 3.04, "bonded": "H to 1 Si"}}, "at_the_top": {"bonds_to_the_slab_Å": {"H3–Si(s)": [1.57]}, "own_bonds_Å": {"Si1–H2": 1.51, "Si1–H4": 1.5, "Si1–Si5": 2.34, "Si5–H6": 1.5, "Si5–H7": 1.5, "Si5–H8": 1.5}, "bader_charge_e": -0.68, "bader_charges_e": {"Si1": 1.28, "H2": -0.65, "H4": -0.65, "Si5": 1.88, "H6": -0.65, "H7": -0.64, "H8": -0.66}, "work_function_eV": {"the_layer_alone": 3.64, "with_it": 4.14}, "moment_of_the_cell_μB": 0.74, "wavenumbers_cm-1": "100i 44 62 65 90 159 230 388 414 430 488 554 615 727 843 898 910 925 1617 2047 2084 2095 2120 2139", "to_the_nearest_spectators_Å": ["H3–H(l) 1.80", "H3–C(l) 2.47", "Si1–H(l) 2.48"], "structure_Å": "Si1 0.00 0.00 3.70; H2 1.44 -0.35 4.01; H3 -1.12 -0.04 1.65; H4 -0.83 -0.95 4.52; Si5 -0.35 2.20 4.43; H6 0.92 2.98 4.27; H7 -0.81 2.34 5.85; H8 -1.38 2.88 3.58; Si(s) -2.53 -0.25 0.99; H(l) 0.37 0.80 1.08; C(l) -3.35 0.08 2.69; H(l) 0.49 -1.14 1.56"}}, "notes": ["Si2H6* is bound differently on the clean face (Si to 1 Si and 1 Ti; H to 1 Si and 1 Ti), so the two faces' values are of unlike states.", "The top's structure and vibrations were found without spin. Its single point has spin, which lowers it by 0.03 eV in rev-vdW-DF2.", "The two faces' tops are bound in unlike ways, so their difference includes a change of path.", "In RPBE the reactant lies above the free molecule at this structure, so barriers and rates from that state mean little there."], "doubts": ["Some of these results are doubtful; see the notes after them."], "notes_on_the_results": {"doubts": ["Si2H6*, with the layer, moves an atom of the slab by about 1.79 Å, so it doesn't simply lie on the face as that was cut.", "In rev-vdW-DF2 2 of 5 starts of Si2H6* didn't stay as they were. The lowest of those became SiH3SiH2* + H*, 2.63 eV above the given state, which may be short-lived.", "In rev-vdW-DF2 2 of 5 starts of Si2H6* on the clean face didn't stay as they were. The lowest of those became SiH3SiH2* + H*, 0.02 eV below the given state, which may be short-lived.", "H*, with the layer, moves an atom of the slab by about 1.65 Å, so it doesn't simply lie on the face as that was cut.", "In rev-vdW-DF2 2 of 5 starts of SiH3SiH2* didn't stay as they were. The lowest of those moved an atom of the surface by 2.4 Å, 0.44 eV below the given state, which may be short-lived.", "The top, with the layer, moves an atom of the slab by about 2.09 Å, so it doesn't simply lie on the face as that was cut.", "The top is taken against the reactant's rearranged layer too.", "In rev-vdW-DF2 the minimum just after the top is shallow, and lies about 1.72 eV above the products' own states. The way on from there wasn't followed, so the barrier may be too low.", "Past the top one product has yet to bond to the surface. DFT didn't follow the rest of the way, so the barrier may be too low."]}, "run_times": ["a search for a fragment's layers with the learned potential PET-MAD (168 atoms): 6,295 s on 16 vCPUs (AMD EPYC).", "anneals by molecular dynamics, and relaxations with a learned potential, and not DFT (128 atoms): 128 s on one shared H100.", "relaxations with a learned potential, and not DFT (128 atoms): 2 s on one shared H100.", "rev-vdW-DF2 relaxation of a slab in our DFT code, 5 runs (128 atoms): 101 to 311 s each on 16 vCPUs (AMD EPYC, Intel Xeon).", "rev-vdW-DF2 single point on a slab in our DFT code, with a search for lower electronic states, 6 runs (128 to 136 atoms): 23 to 422 s each on 16 vCPUs (AMD EPYC, Intel Xeon).", "a search for a fragment's poses with the learned potential PET-MAD (80 atoms): 400 s on 16 vCPUs (AMD EPYC).", "a search for a step's saddles with the learned potential PET-MAD, 2 runs (80 to 136 atoms): 643 to 4,614 s each on 16 vCPUs (AMD EPYC).", "a search for a fragment's poses among spectators with the learned potential PET-MAD (136 atoms): 3,102 s on 16 vCPUs (Intel Xeon).", "rev-vdW-DF2 search for a saddle and its ends in our DFT code, with the learned potential PET-MAD choosing the steps (136 atoms): 865 s on 16 vCPUs (AMD EPYC).", "r²SCAN+rVV10 single point on a slab in our DFT code, with a search for lower electronic states, 2 runs (128 atoms): 348 to 388 s each on 16 vCPUs (Intel Xeon).", "optB88-vdW single point on a slab in our DFT code, with a search for lower electronic states, 2 runs (128 atoms): 56 to 64 s each on 16 vCPUs (AMD EPYC).", "RPBE single point on a slab in our DFT code, with a search for lower electronic states, 2 runs (128 atoms): 42 to 51 s each on 16 vCPUs (AMD EPYC).", "r²SCAN+rVV10 single point on a slab in our DFT code, with a search for lower electronic states (136 atoms): 560 s on 32 vCPUs (Intel Xeon).", "optB88-vdW single point on a slab in our DFT code, with a search for lower electronic states (136 atoms): 130 s on 32 vCPUs (AMD EPYC).", "RPBE single point on a slab in our DFT code, with a search for lower electronic states (136 atoms): 97 s on 32 vCPUs (AMD EPYC).", "rev-vdW-DF2 force constants of an adsorbate by finite differences in our DFT code, 2 runs (136 atoms): 342 to 365 s each on 16 vCPUs (AMD EPYC)."]}